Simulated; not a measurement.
{"formula": "Na3La2PaS6", "space_group": "C2/m", "property": "magnetic ground state among collinear orders", "method": {"name": "r²SCAN", "program": "dft", "known_error": "On compounds of Ce, Yb and the actinides in our tests, it told rightly whether a magnet has a net moment or is an antiferromagnet in 29 of 41, and gave moments to 30 of 43 that have no magnetic order. Its competing phases and elements may have used any of our builds. Put on one zero, their energies agreed within 0.13 meV per atom in nine of ten, but about one magnetic run in fifty ended in another state."}, "notes": ["The moments are spins alone, and a site's is that within a sphere whose radius is about 0.4 of its atom's shortest bond.", "The values with spin–orbit coupling rest on a further run, with no atom moved and the spins started along c. All the others leave it out.", "Few compounds of Pa have been made, so a missing competing phase is likelier than usual.", "A partly filled 5f shell has several states in r²SCAN, and a calculation can end in one that is up to 0.1 eV per atom above the lowest, with another gap and another ranking of the magnetic orders.", "The moments on protactinium are the spins alone, without the orbital moment, which opposes the spin and is usually as large or larger. The real moments on protactinium, and their order, may be quite different, or they may vanish.", "r²SCAN puts the filled 5f levels of protactinium too high and the empty ones too low, which can close a gap.", "r²SCAN can give a metal moments that are too large, or that the real one lacks, and can choose the wrong order."], "caution": "Some of these results are doubtful; see the notes after them.", "structure": {"cell": {"a": 7.186, "b": 12.442, "c": 7.065, "beta": 109.88}, "sites": [["Na", "2a", 0, 0, 0], ["Na", "4g", 0, 0.3336, 0], ["La", "4h", 0, 0.1677, 0.5], ["Pa", "2d", 0, 0.5, 0.5], ["S", "4i", 0.2581, 0, 0.7355], ["S", "8j", 0.2404, 0.3404, 0.7391]], "relaxed_in": "r²SCAN", "starting_structure": "a calculated one from the Alexandria database"}, "values": {"magnetic_order": "antiferromagnetic", "kind_of_order_is_decided_in_this_method": true, "net_moment_μB_per_formula_unit": 0.0, "site_moments_μB": {"Pa": [1.1, -1.1]}, "with_spin_orbit": {"sizes_of_spin_moments_μB": {"Pa": 0.96}}, "without_it_on_the_same_k_points": {"sizes_of_spin_moments_μB": {"Pa": 1.12}}, "list_of_orders": [{"order": "the ground state's order (spins opposed in all of the Pa–Pa pairs at 7.07 Å and 2/3 at 7.19 Å)", "energy_meV_per_magnetic_atom": -4.3}, {"order": "spins opposed in all of the Pa–Pa pairs at 7.07 Å and none at 7.19 Å", "energy_meV_per_magnetic_atom": -2.9}, {"order": "spins opposed in none of the Pa–Pa pairs at 7.07 Å and 2/3 at 7.19 Å", "energy_meV_per_magnetic_atom": -2.5}, {"order": "parallel spins", "energy_meV_per_magnetic_atom": 0}]}, "ground_state": {"method": "r²SCAN", "program": "dft", "energy_above_hull_meV_per_atom": 39}, "notes_on_the_results": {"notes": ["By their coarse meshes of k-points, the list's energies can be several meV off.", "Spins are opposed in all of the Pa–Pa pairs at 7.06 Å and in 2/3 at 7.18 Å. With its spins parallel, the net moment is 1.82 μB per formula unit, which counts the spin outside the spheres too.", "This is the lowest state found from seven collinear starts. The list's distances and energies, per Pa, are from rougher runs with fewer k-points, on the structure relaxed from parallel spins. With the two compared states relaxed and with the full k-points, this state lies 5.6 meV per Pa below parallel spins. The list leaves out further states, from +1.6 up."]}}